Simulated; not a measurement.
{"formula": "Lu2FeTiO6", "space_group": "P-1", "property": "relaxed structure and formation energy", "method": {"name": "r²SCAN+U (U = 2.5 eV on Fe and 1.4 eV on Ti)", "program": "dft", "known_error": "On oxides and halides with a U in our tests, it missed measured formation enthalpies by 0.03 eV per atom and volumes by 1% on average. Its competing phases and elements may have used any of our builds. Put on one zero, their energies agreed within 0.13 meV per atom in nine of ten, but about one magnetic run in fifty ended in another state."}, "notes": ["A learned potential took the relaxation's first steps, and DFT finished it. No distortion of lower symmetry was looked for, except any that an order of spins or orbitals brings, so the crystal may be unstable against one.", "The hull is built from a list of measured and predicted phases of these elements, in the same method. Most of those were relaxed by a learned potential and then loosely by DFT, which in a few left the potential's cell as it was.", "The energies of the metals with a U, and of O₂, F₂ and Cl₂, each have a shift that is fitted to measured formation enthalpies.", "A label such as O1 counts that element's sites, in the structure's order.", "The formation energy is relative to hcp Lu (ferromagnetic in r²SCAN, unlike the real metal; the moments lower that metal by about 25 meV per Lu atom), Fe's fitted energy, Ti's fitted energy and O₂'s fitted energy.", "Our list of phases has no other structure of this formula, so none was compared.", "Its gap is called direct or indirect in the zone of the magnetic cell, which is twice as large as the crystal's primitive cell and folds its bands.", "In our tests on oxides, the gap in r²SCAN with a U missed measured ones by 0.5 eV on average, and was about as often too wide as too narrow.", "r²SCAN+U can choose the wrong magnetic order, or give one to a crystal that really has none."], "caution": "Some of these results are doubtful; see the notes after them.", "structure": {"cell": {"a": 5.483, "b": 5.48, "c": 5.475, "alpha": 91.3, "beta": 119.12, "gamma": 119.12}, "sites": [["Lu", "2i", 0.4422, 0.7217, 0.1648], ["Fe", "1a", 0, 0, 0], ["Ti", "1g", 0, 0.5, 0.5], ["O", "2i", 0.0847, 0.3686, 0.229], ["O", "2i", 0.1423, 0.2912, 0.762], ["O", "2i", 0.4695, 0.8468, 0.7585]], "relaxed_in": "r²SCAN+U (U = 2.5 eV on Fe and 1.4 eV on Ti)", "before_relaxation": {"source": "a calculated one from the Alexandria database", "space_group": "P-1", "cell": {"a": 5.503, "b": 5.516, "c": 5.552, "alpha": 91.18, "beta": 118.86, "gamma": 119.26}, "sites": [["Lu", "2i", 0.4336, 0.7178, 0.1505], ["Fe", "1a", 0, 0, 0], ["Ti", "1g", 0, 0.5, 0.5], ["O", "2i", 0.0879, 0.3743, 0.2291], ["O", "2i", 0.1469, 0.2937, 0.7628], ["O", "2i", 0.4684, 0.85, 0.7608]]}}, "values": {"formation_energy_eV_per_atom": -3.189, "energy_above_hull_meV_per_atom": 90, "band_gap_eV": 1.99, "gap_is_direct": false, "least_direct_gap_eV": 2.01, "density_g_per_cm3": 7.73, "volume_Å3_per_atom": 11.81, "magnetic_order": "antiferromagnetic", "kind_of_order_is_decided_in_this_method": true, "net_moment_μB_per_formula_unit": 0.0, "dimensions_of_bonding": 3, "is_polar": false, "nearest_neighbours_Å": {"Ti–O": 1.95, "Fe–O": 2.07, "Lu–O": 2.15}, "neighbours": {"Lu": "6 O at 2.15 to 2.39 Å [3 more O at 3.22 to 3.31 Å]", "Fe": "6 O (2 at 2.07, 2 at 2.17 and 2 at 2.18 Å) [FeO₆ octahedron, angles 82 to 98°]", "Ti": "6 O (2 at 1.95, 2 at 1.96 and 2 at 1.97 Å) [TiO₆ octahedron, angles 87 to 93°]", "O1": "1 Ti at 1.97 Å, 1 Fe at 2.07 Å and 2 Lu at 2.17 and 2.39 Å", "O2": "1 Ti at 1.96 Å, 2 Lu at 2.15 and 2.37 Å and 1 Fe at 2.17 Å", "O3": "1 Ti at 1.95 Å, 2 Lu at 2.16 and 2.39 Å and 1 Fe at 2.18 Å"}, "shortest_distances_of_other_pairs_Å": {"Lu–Ti": 2.99, "Lu–Fe": 3.25, "Lu–Lu": 3.46, "Fe–Ti": 3.83}, "lowest_mixture_of_other_formulas": [{"formula": "Lu2TiO5", "space_group": "Pnma", "share_of_atoms": 0.8, "formation_energy_eV_per_atom": -3.738, "structure_is_from": "the Materials Project"}, {"formula": "Fe3O4", "space_group": "Imma", "share_of_atoms": 0.175, "formation_energy_eV_per_atom": -1.65, "structure_is_from": "the Materials Project"}, {"formula": "Fe", "share_of_atoms": 0.025}], "energy_above_that_mixture_meV_per_atom": 90}, "notes_on_the_results": {"notes": ["Through its 6 O, Lu shares a face with 1 Ti, edges with 3 Lu and 3 Fe, and corners with 3 Ti. Through its 6 O, Fe shares edges with 6 Lu, and corners with 6 Ti. Through its 6 O, Ti shares faces with 2 Lu, and corners with 6 Lu and 6 Fe.", "The lowest calculated mixture of competing phases rests on the fitted energy of Fe, with which that metal's compounds are usually off by 0.1 eV for each of its atoms, and seldom by over 0.3. Alloys and other metal-rich compounds of Fe are left out in r²SCAN+U, and one of them might lower the mixture.", "Occupations of the d shells' natural orbitals, out of 1 for each spin, with U = 2.5 eV on Fe and 1.4 eV on Ti: Fe, majority 1.00 × 2, 0.99 × 3 and minority 0.97, 0.13, 0.09, 0.04 × 2; Ti, 0.30 × 2, 0.18, 0.16, 0.15 in both spins.", "The electrons with a U may settle in several states, and this is the lowest that a search found in this cell."]}, "run_times": {"relaxation_and_ground_state": ["The learned potential PET-OMat, first guess at the structure, which DFT may not use (10 atoms): 7 s on 4 vCPUs (AMD EPYC).", "r²SCAN+U single point, 16 runs: from 11 s (10 atoms, 48 k-points, light settings) to 59 s (10 atoms, 100 k-points, spin-polarised) on 4 vCPUs (Intel Xeon), summing to 9.4 min.", "r²SCAN+U single point, 2 runs (20 atoms, spin-polarised): 11 s (32 k-points, light settings) and 99 s (196 k-points) on 16 vCPUs.", "r²SCAN+U search for the lowest filling of the orbitals, 2 runs (spin-polarised, light settings): 37 s (20 atoms, 12 k-points) and 81 s (10 atoms, 3×3×3 k-mesh) on 4 vCPUs (Intel Xeon).", "r²SCAN+U relaxation, 3 runs (10 atoms, spin-polarised): from 34 s (100 k-points, 9 steps) to 60 s (7×7×7 k-mesh, 2 steps) on 16 vCPUs (Intel Xeon), summing to 2.5 min.", "r²SCAN+U single point with band energies, 2 runs (20 atoms, 196 k-points, spin-polarised): 22 s (bands at 14 k-points) and 47 s (bands at 134 k-points) on 16 vCPUs (AMD EPYC).", "Together these used 2.2 vCPU-hours."]}}